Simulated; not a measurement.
{"formula": "YMg6Al", "space_group": "Amm2", "property": "electric field gradients and quadrupole couplings", "method": {"name": "r²SCAN", "program": "dft", "known_error": "In our tests on 74 crystals, 83 quadrupole couplings of various elements lay typically 10% from the measured ones, and within 25% four times in five, though small ones can be far off."}, "notes": ["The gradients are for atoms at rest. Vzz is the tensor's principal value of largest size. A coupling is the size of eQVzz/h, for the isotope's tabulated quadrupole moment Q (Stone, IAEA, INDC(NDS)-0833, 2021). A site's number counts its element's sites in the structure's order."], "caution": "Some of these results are doubtful; see the notes after them.", "structure": {"cell": {"a": 5.055, "b": 6.217, "c": 11.72}, "sites": [["Y", "2a", 0, 0, 0], ["Mg", "2b", 0.5, 0, 0.1621], ["Mg", "2b", 0.5, 0, 0.636], ["Mg", "4d", 0, 0.2473, 0.7464], ["Mg", "4e", 0.5, 0.2491, 0.3974], ["Al", "2a", 0, 0, 0.4817]], "relaxed_in": "r²SCAN", "starting_structure": "a calculated one from the Alexandria database"}, "values": {"sites": {"Y": {"Vzz_1e21_V_per_m2": 6.14, "asymmetry": 0.5}, "Mg1": {"Vzz_1e21_V_per_m2": -0.63, "asymmetry": 0.17, "isotope": "25Mg", "quadrupole_coupling_size_MHz": 3.05, "highest_NQR_line_MHz": 0.911}, "Mg2": {"Vzz_1e21_V_per_m2": 0.36, "asymmetry": 0.13, "isotope": "25Mg", "quadrupole_coupling_size_MHz": 1.73, "highest_NQR_line_MHz": 0.519}, "Mg3": {"Vzz_1e21_V_per_m2": -1.26, "asymmetry": 0.53, "isotope": "25Mg", "quadrupole_coupling_size_MHz": 6.06, "highest_NQR_line_MHz": 1.73}, "Mg4": {"Vzz_1e21_V_per_m2": 0.44, "asymmetry": 0.37, "isotope": "25Mg", "quadrupole_coupling_size_MHz": 2.13, "highest_NQR_line_MHz": 0.624}, "Al": {"Vzz_1e21_V_per_m2": -3.1, "asymmetry": 0.34, "Vzz_axis": "along b (towards a neighbouring Y)", "isotope": "27Al", "quadrupole_coupling_size_MHz": 11.0, "highest_NQR_line_MHz": 3.23}}}, "ground_state": {"method": "r²SCAN", "program": "dft", "energy_above_hull_meV_per_atom": 107, "magnetic_order": "none"}, "notes_on_the_results": {"notes": ["By Löwdin's projections, Al's p orbital along the axis of Vzz holds 1.20 electrons, and the two across it 1.09 each on average. These counts move charge from anions to cations, so they compare only between sites with like neighbours, and to about 0.03 electron. In our tests an imbalance of under 0.2 electron followed the gradient poorly.", "At Y, Mg1, Mg2, Mg3 and Mg4, a coarser mesh of k-points may change the gradient by up to a quarter, or by 0.04 × 10²¹ V/m² where it is small.", "The remaining notes are on the crystal's structure and ground state.", "Learned potentials relaxed some other structures of this formula and put them higher, and DFT didn't calculate them, so one may still be lower."]}, "run_times": {"this_property": ["r²SCAN single point with electric field gradients, 2 runs (8 atoms): 8 s (1,100 k-points) and 39 s (2,200 k-points) on 16 vCPUs (Intel Xeon).", "r²SCAN single point (8 atoms, 504 k-points): 35 s on 4 vCPUs (Intel Xeon).", "Together these used 15 vCPU-minutes."]}}